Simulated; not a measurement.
{"formula": "Y3GaN2", "space_group": "P6_3/mmc", "property": "Bader charges", "method": {"name": "r²SCAN, with Bader's analysis of the density", "program": "our DFT code", "known_error": "In our tests on over 100 crystals, our DFT code's and VASP's mean charges of an element differed by 0.01 e in the median, and by about 0.3 e at most, in perchlorates, where our DFT code's match a calculation with all the electrons."}, "notes": ["Sites are numbered by element in the order of the structure's list, and are given only where an element's atoms differ by 0.05 e or more.", "A Bader charge is not an oxidation state: in a salt it's usually smaller, and in an alloy it also counts how the atoms share the space.", "Our own script averages the atoms' charges, and gives any maximum of the density on a bond between two like atoms of a non-metal or metalloid to those atoms.", "Electrons between the atoms, as in an electride, count as an atom's unless the density has a maximum there."], "values": {"mean_charges_e": {"Y": 1.79, "Ga": -1.35, "N": -2.01}, "charges_of_unlike_sites_e": {"Y1": 1.88, "Y2": 1.74}, "mean_basin_volumes_Å3": {"Y": 14.6, "Ga": 31.5, "N": 16.4}}, "structure": {"cell": {"a": 3.491, "c": 20.504}, "sites": [["Y", "2a", 0, 0, 0], ["Y", "4f", "1/3", "2/3", 0.1339], ["Ga", "2b", 0, 0, 0.25], ["N", "4f", "1/3", "2/3", 0.5705]], "relaxed_in": "r²SCAN", "starting_structure": "a calculated one from the Open Quantum Materials Database"}, "ground_state": {"method": "r²SCAN", "program": "our DFT code", "energy_above_hull_meV_per_atom": 117, "magnetic_order": "none"}, "run_times": {"this_property": ["Our DFT code, r²SCAN single point with Bader charges (12 atoms, 588 k-points): 23 s on 4 vCPUs (AMD EPYC)."]}}